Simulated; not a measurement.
{"formula": "CaAg6O8", "space_group": "Fm-3m", "property": "orbital make-up of the electronic states", "method": {"name": "r²SCAN, with Löwdin's projections of the states", "program": "our DFT code", "known_error": "In our tests on 61 crystals, our DFT code and VASP agreed within 0.05 eV on a centre and 1 point on a share nine times in ten, but another choice of orbitals often changes a share by 10 to 60% of itself, and typically moves a centre by 0.1 eV, or by 0.3 for an early metal's d and 0.7 for a metal's p."}, "notes": ["Our DFT code projects the states on free atoms' orbitals, made orthogonal by Löwdin's method, and our own script averages over energy, so counts and shares are approximate.", "A shell's centre is the mean energy of the middle 80% of its filled states, over all its element's atoms, and its marks are the means around their 10% and 90% points. Its count includes its share of the bonds, so a formally empty shell has one too.", "What a shell has below the lowest energy that is counted, as in the 2s bands of N, O and F, is left out, so its count can be short.", "Energies are from the Fermi level, and states are counted down to −12 eV. A shell may have gaps between its marks, so its centre is a mean and needn't be a level. Weight in a distant band can pull a mark far out, and the centre too.", "Densities of states are of both spins, and are converged to about 5%, except beside narrow peaks and in dips. Those at the Fermi level are averaged over about 0.1 eV, so beside a steep edge they take in its tail.", "The rest of the states lies in shells that aren't named, such as most elements' outer s, or in no orbital, as between the atoms. Most metals' empty p shells aren't projected on, so their neighbours' counts and shares take in part of that weight.", "The empty d shell of Ca is projected on for the shares, and not for the counts.", "The d shell of Ca is wide enough to take in part of the neighbours' states, so its weight at the Fermi level can be too high."], "caution": "The crystal's structure or ground state is in some doubt; see the notes after the results.", "values": {"filled_shells": {"Ag 4d": {"electrons_per_atom": 9.3, "centre_eV": -4.43, "lower_mark_eV": -6.5, "upper_mark_eV": -2.2}, "O 2p": {"electrons_per_atom": 5.0, "centre_eV": -3.71, "lower_mark_eV": -6.6, "upper_mark_eV": -1.4}}, "states_at_the_fermi_level_per_eV_per_atom": 0.5, "mean_states_per_eV_per_atom_in_ranges_from_the_fermi_level": {"−1.5 to 0 eV": 0.23, "−0.3 to 0 eV": 0.5, "0 to 0.3 eV": 0.46, "0 to 1.5 eV": 0.35}, "shares_at_the_fermi_level_percent": {"O 2p": 51, "Ag 4d": 39, "Ca 3d": 1, "the rest": 8}, "states_at_the_fermi_level_per_eV_per_atom_of_its_element": {"Ag 4d": 0.49, "Ca 3d": 0.073, "O 2p": 0.48}}, "structure": {"cell": {"a": 9.912}, "sites": [["Ag", "24d", 0, 0.25, 0.25], ["Ca", "4a", 0, 0, 0], ["O", "32f", 0.1419, 0.1419, 0.1419]], "relaxed_in": "r²SCAN", "starting_structure": "a calculated one, made by putting other elements into a structure from the Materials Project or the Crystallography Open Database and relaxing it with the learned potential PET-OMat"}, "ground_state": {"method": "r²SCAN", "program": "our DFT code", "energy_above_hull_meV_per_atom": 32, "magnetic_order": "none"}, "notes_on_the_results": {"notes": ["Within 1.5 eV of the Fermi level the density of states, per eV and atom and averaged over about 0.1 eV, is highest (0.95) at the lower end of that range. Unaveraged, it is under 0.002, as in a gap or a very light band, from about −1.37 to −0.47 eV.", "The remaining notes are on the crystal's structure and ground state.", "By the formula's charges, there are holes on its Ag or its anions, which r²SCAN may spread too far. So the real crystal may have moments or a gap, as most other salts with such holes do in our calculations."]}, "run_times": {"this_property": ["Our DFT code, r²SCAN single point with density of states, 2 runs (15 atoms, 6×6×6 k-mesh, 12×12×12 k-mesh for the density of states): 10 to 14 s each on 16 vCPUs (AMD EPYC).", "Of these, the runs added for the analysis of the shells (methods run: r²SCAN) used 2.7 vCPU-minutes.", "Of these, the runs added for the analysis of the Fermi level (methods run: r²SCAN) used 3.7 vCPU-minutes.", "A calculation may also rest on runs that weren't added for it."]}}